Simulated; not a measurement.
{"formula": "K3Nb2AsSe11", "space_group": "Cc", "property": "effective masses", "method": {"name": "r²SCAN+rVV10 without spin–orbit coupling or phonons, as the bare bands' conductivity masses, averaged over each edge's carriers at 300 K", "program": "The DFT code and BoltzTraP2 26.3.1", "known_error": "We have no test on bands as narrow as its holes', whose masses depend strongly on the functional, and whose real carriers often hop as small polarons, while in our tests the electrons' masses of 12 semiconductors were 8% off HSE06's."}, "notes": ["A carrier's mass is the harmonic mean over directions.", "The distance to the next band is the least at one k-point, among the states within 0.1 eV of the edge.", "Coordinates of k are in the reciprocal axes of the conventional cell.", "The remaining notes are on the crystal's structure and ground state.", "The gap in r²SCAN+rVV10 is typically 20 to 30% too narrow, by our tests."], "caution": "Some of these results are doubtful; see the notes after them.", "structure": {"cell": {"a": 14.928, "b": 12.868, "c": 9.944, "beta": 100.68}, "sites": [["K", "4a", 0, 0.0687, 0], ["K", "4a", 0.1174, 0.4192, 0.7527], ["K", "4a", 0.2453, 0.0758, 0.6643], ["Nb", "4a", 0.1996, 0.2265, 0.2715], ["Nb", "4a", 0.3851, 0.2927, 0.0865], ["As", "4a", 0.4619, 0.1501, 0.8164], ["Se", "4a", 0.0391, 0.1704, 0.6717], ["Se", "4a", 0.0881, 0.3115, 0.0707], ["Se", "4a", 0.1184, 0.3494, 0.4265], ["Se", "4a", 0.127, 0.0751, 0.3305], ["Se", "4a", 0.2031, 0.2017, 0.0107], ["Se", "4a", 0.2995, 0.4658, 0.0251], ["Se", "4a", 0.3088, 0.4064, 0.2503], ["Se", "4a", 0.3334, 0.2465, 0.4824], ["Se", "4a", 0.3695, 0.1548, 0.293], ["Se", "4a", 0.393, 0.3168, 0.8251], ["Se", "4a", 0.3957, 0.0916, 0.0096]], "relaxed_in": "r²SCAN+rVV10", "starting_structure": "a measured one from the Crystallography Open Database"}, "values": {"electron_mass_mₑ": 1.5, "electron_masses_by_direction_mₑ": {"at 9° from [10−1]": 0.7, "at 14° from [101]": 3.0, "along b": 5.9}, "electron_density_of_states_mass_mₑ": 2.9, "effective_density_of_conduction_states_at_300_K_per_cm3": 1.3e+20, "conduction_bottom_at": "near k = (0.85, 0, −0.54)", "distance_to_the_next_conduction_band_eV": 0.0, "hole_mass_mₑ": 6.9, "hole_masses_by_direction_mₑ": {"along [10−1]": 3.5, "along b": 12, "at 22° from [101]": 15}, "hole_density_of_states_mass_mₑ": 9.7, "effective_density_of_valence_states_at_300_K_per_cm3": 7.5e+20, "valence_top_at": "near k = (0, 0.6, 0)", "distance_to_the_next_valence_band_eV": 0.0}, "ground_state": {"method": "r²SCAN+rVV10", "program": "dft", "energy_above_hull_meV_per_atom": 0, "magnetic_order": "none"}, "notes_on_the_results": {"notes": ["HSE06 puts the valence top near k = (0.41, 0, 0.27), so the holes' masses may differ from these."]}, "run_times": {"this_property": ["r²SCAN+rVV10 single point with band energies, 7 runs (34 atoms, 12 k-points): from 35 s (bands at 2 k-points) to 13 min (bands at 320 k-points) on 16 vCPUs (Intel Xeon), summing to 38 min.", "BoltzTraP2, band interpolation and Boltzmann transport (34 atoms, 12 bands, 549 irreducible k-points): 15 s on 4 vCPUs (AMD EPYC).", "Together these used 10 vCPU-hours."]}}